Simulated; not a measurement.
{"formula": "Na2FeSe2", "space_group": "Ibam", "property": "relaxed structure and formation energy", "method": {"name": "r²SCAN", "program": "dft", "known_error": "On compounds other than oxides and halides in our tests, it missed measured formation enthalpies by 0.06 eV per atom and volumes by 1.6% on average. Its competing phases and elements may have used any of our builds. Put on one zero, their energies agreed within 0.13 meV per atom in nine of ten, but about one magnetic run in fifty ended in another state."}, "notes": ["A learned potential took the relaxation's first steps, and DFT finished it. No distortion of lower symmetry was looked for, except any that an order of spins or orbitals brings, so the crystal may be unstable against one.", "The hull is built from a list of measured and predicted phases of these elements, in the same method. Most of those were relaxed by a learned potential and then loosely by DFT, which in a few left the potential's cell as it was.", "In our tests the cohesive energies of 22 transition metals missed by 0.4 eV per atom on average, and a compound carries its elements' errors in proportion.", "The formation energy is relative to bcc Na, ferromagnetic bcc Fe and trigonal Se.", "Our list of phases has no other structure of this formula, so none was compared.", "Its gap is called direct or indirect in the zone of the magnetic cell, which is twice as large as the crystal's primitive cell and folds its bands.", "r²SCAN can choose the wrong magnetic order, or give one to a crystal that really has none.", "r²SCAN puts the magnetic metals Cr, Fe and Co too low in energy beside many of their compounds, so this crystal's energy above the hull may be too high."], "caution": "Some of these results are doubtful; see the notes after them.", "structure": {"cell": {"a": 6.644, "b": 11.995, "c": 5.776}, "sites": [["Na", "8j", 0.1614, 0.3572, 0], ["Fe", "4a", 0, 0, 0.25], ["Se", "8j", 0.2168, 0.1143, 0]], "relaxed_in": "r²SCAN", "before_relaxation": {"source": "a calculated one from the Open Quantum Materials Database", "space_group": "Ibam", "cell": {"a": 6.623, "b": 11.978, "c": 5.787}, "sites": [["Na", "8j", 0.1607, 0.3573, 0], ["Fe", "4a", 0, 0, 0.25], ["Se", "8j", 0.2165, 0.1143, 0]]}}, "values": {"formation_energy_eV_per_atom": -0.972, "energy_above_hull_meV_per_atom": 1, "cohesive_energy_eV_per_atom": 3.35, "band_gap_eV": 1.29, "gap_is_direct": false, "least_direct_gap_eV": 1.34, "density_g_per_cm3": 3.75, "volume_Å3_per_atom": 23.01, "magnetic_order": "antiferromagnetic", "kind_of_order_is_decided_in_this_method": true, "net_moment_μB_per_formula_unit": 0.0, "dimensions_of_bonding": 3, "is_polar": false, "nearest_neighbours_Å": {"Fe–Se": 2.46, "Na–Se": 2.94}, "neighbours": {"Na": "5 Se at 2.94 to 3.19 Å and 2 Fe at 3.17 Å [1 more Se at 3.71 Å]", "Fe": "4 Se at 2.46 Å, 2 Fe at 2.89 Å and 4 Na at 3.17 Å [FeSe₄ tetrahedron]", "Se": "2 Fe at 2.46 Å (72° apart) and 5 Na at 2.94 to 3.19 Å"}, "shortest_distances_of_other_pairs_Å": {"Na–Na": 3.6}, "lowest_mixture_of_other_formulas": [{"formula": "Na3Fe2Se4", "space_group": "Pnma", "share_of_atoms": 0.72, "formation_energy_eV_per_atom": -0.929, "structure_is_from": "the Materials Project"}, {"formula": "Na2Se", "space_group": "Fm-3m", "share_of_atoms": 0.24, "formation_energy_eV_per_atom": -1.266, "structure_is_from": "the Materials Project"}, {"formula": "Fe", "share_of_atoms": 0.04}], "energy_above_that_mixture_meV_per_atom": 1}, "notes_on_the_results": {"notes": ["Through its 5 Se, Na shares edges with 7 Na and 2 Fe, and corners with 6 Na (Na–Se–Na 91 to 173°) and 6 Fe. Through its 4 Se, Fe shares edges with 4 Na and 2 Fe, and corners with 12 Na.", "The relaxed crystal is itself among the listed phases, one from OQMD.", "Without a U, the gap in r²SCAN of a compound with moments on an open d shell can be several times too narrow."]}, "run_times": {"relaxation_and_ground_state": ["The learned potential PET-OMat, first guess at the structure, which DFT may not use (10 atoms): 9 s on 4 vCPUs (Intel Xeon).", "r²SCAN single point, 9 runs: from 4 s (10 atoms, 48 k-points, light settings) to 18 s (10 atoms, 200 k-points, spin-polarised) on 4 vCPUs, summing to 92 s.", "r²SCAN single point, 6 runs (spin-polarised): from 11 s (20 atoms, 32 k-points, light settings) to 23 s (20 atoms, 120 k-points) on 16 vCPUs (Intel Xeon), summing to 86 s.", "r²SCAN relaxation (10 atoms, 48 k-points, spin-polarised, 5 steps): 10 s on 16 vCPUs (AMD EPYC).", "r²SCAN single point with band energies, 3 runs (20 atoms, 120 k-points, spin-polarised): from 42 s (bands at 45 k-points) to 55 s (bands at 63 k-points) on 16 vCPUs (Intel Xeon), summing to 2.5 min.", "Together these used 72 vCPU-minutes."]}}